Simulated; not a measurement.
{"formula": "Rb2LiSbS4", "space_group": "Fddd", "property": "Bader charges", "method": {"name": "r²SCAN+rVV10, with Bader's analysis of the density", "program": "our DFT code", "known_error": "In our tests on over 100 crystals, our DFT code's and VASP's mean charges of an element differed by 0.01 e in the median, and by about 0.3 e at most, in perchlorates, where our DFT code's match a calculation with all the electrons."}, "notes": ["A Bader charge is not an oxidation state: in a salt it's usually smaller, and in an alloy it also counts how the atoms share the space.", "Our own script averages the atoms' charges, and gives any maximum of the density on a bond between two like atoms of a non-metal or metalloid to those atoms.", "The values leave out spin–orbit coupling.", "The remaining notes are on the crystal's structure and ground state.", "The gap in r²SCAN+rVV10 is typically 20 to 30% too narrow, by our tests."], "values": {"mean_charges_e": {"Rb": 0.85, "Li": 0.87, "Sb": 1.62, "S": -1.05}, "mean_basin_volumes_Å3": {"Rb": 30.3, "Li": 3.4, "Sb": 18.8, "S": 37.9}}, "structure": {"origin_choice": 2, "cell": {"a": 5.884, "b": 13.461, "c": 23.767}, "sites": [["Rb", "16g", 0.125, 0.125, 0.3035], ["Li", "8a", 0.125, 0.125, 0.125], ["Sb", "8b", 0.125, 0.125, 0.625], ["S", "32h", 0.1118, 0.2726, 0.8217]], "relaxed_in": "r²SCAN+rVV10", "starting_structure": "a calculated one from the Alexandria database"}, "ground_state": {"method": "r²SCAN+rVV10", "program": "our DFT code", "energy_above_hull_meV_per_atom": 49, "magnetic_order": "none"}, "run_times": {"this_property": ["Our DFT code, r²SCAN+rVV10 single point with Bader charges (16 atoms, 120 k-points): 14 s on 16 vCPUs (Intel Xeon)."]}}